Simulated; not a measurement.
{"formula": "KH4F5", "space_group": "I4_1/a", "property": "point defect", "of": {"defect": "H vacancy"}, "method": {"name": "r²SCAN supercell at one k-point, searched from several starting structures in PBEsol, corrected for its size, and set against HSE06's band edges", "program": "VASP 6.6.1, with our DFT code for the band edges and the permittivity, and pydefect 0.10.1 for the correction"}, "notes": ["Charges from +1 to −1 were calculated, in a supercell of 100 atoms whose images lie 11.7 Å apart. There, at one mean-value k-point, away from Γ, VASP relaxed six defect structures with PBEsol, and then, with r²SCAN, the best at each charge that the defect held. A relaxation stops, often at its first step in the second functional, once it is predicted to gain under 4 meV more in the first or 8 meV in the second, and that gain is counted. One that runs out of steps may have up to 50 meV left. The size correction (after Kumagai and Oba) uses a static permittivity of 3.5 to 3.9 by axis.", "Only the nearest neighbours are listed, so longer bonds may be left out.", "The remaining notes are on the crystal's structure and ground state.", "The gap of a halide in r²SCAN is typically 25 to 35% too narrow, by our tests."], "caution": "Some of these results are doubtful; see the notes after them.", "values": {"stable_charges": null, "transition_levels": null, "formation_energy_with_fermi_level_at_valence_band_top_eV": null, "formation_energy_with_fermi_level_in_mid_gap_eV": null}, "structure": {"origin_choice": 2, "cell": {"a": 6.215, "c": 12.791}, "sites": [["K", "4a", 0, 0.25, 0.125], ["H", "16f", 0.1218, 0.0961, 0.6885], ["F", "4b", 0, 0.25, 0.625], ["F", "16f", 0.2045, 0.4927, 0.2714]], "relaxed_in": "r²SCAN", "starting_structure": "a measured one from the Crystallography Open Database"}, "ground_state": {"method": "r²SCAN", "program": "our DFT code", "energy_above_hull_meV_per_atom": 0, "magnetic_order": "none"}, "notes_on_the_results": {"notes": ["The band edges are HSE06's, by our DFT code, 9.9 eV apart. Aligned by the mean electrostatic potential, HSE06's valence-band top lies 1.17 eV below r²SCAN's, and its conduction-band bottom 0.29 eV above r²SCAN's, whose gap is 8.48 eV with the supercell's settings. Unless it is said below, a deep level stays put while those edges move, so its depth changes by that edge's shift.", "The defect's levels aren't settled, since at a charge of +1 and 0 a run didn't finish or didn't settle.", "The study goes on without counting those runs of the defect, so none of the numbers below is settled. As the Fermi level rises through the gap, the defect's charge goes from 0 to −1. (0/−1) lies 3.11 eV above the valence-band top and 6.83 eV below the conduction-band bottom. A missing state could only deepen the acceptor level.", "At a charge of −1, one F atom nearby moves 1.6 Å away from the site, and then has 2 H at 1.31 Å. At a charge of 0, with one unpaired electron and 97% of the atoms' spin on two F, one F atom nearby moves 1.7 Å away from the site, and then has 1 H at 1.02 Å.", "Formation energy, not settled: 0.33 eV with the Fermi level in mid-gap (2.19 eV at the valence-band top and −4.64 eV at the conduction-band bottom), under the conditions of growth that favour the defect most, with a chemical potential, counted from the element at 0 K, of −2.27 eV for H, in equilibrium with F₂ gas at 1000 K and 1 bar and solid KH₃F₄ from the Materials Project. Under the conditions that favour it least, it costs 1.56 eV more. Where the energy is below zero, the defect would form until it had moved the Fermi level.", "At a charge of 0 the defect can capture an electron from the conduction-band bottom, which frees 6.83 eV. Its luminescence isn't settled, since its levels aren't, so these numbers are only for information. The atoms then move, by 5.4 amu^½ Å in mass-weighted distance, and give 3.20 eV to phonons, so the emission peaks at 3.63 eV. Of that relaxation, 0.49 eV is the correction for the cell's size, mostly for the ions' polarisation beyond it. The motion and its forces are only those within the cell. By the forces that set off that motion, the phonons' mean energy is 149 meV, and so the Huang–Rhys factor is 21. That makes the band 1.63 eV wide at half its height in the cold, and 1.63 eV at 300 K. The two states' parabolas cross 1.0 eV up, which is the classical barrier to capture without light. Any error in HSE06's gap passes into these energies.", "At a charge of +1 and 0 at least one starting structure didn't settle, or rearranged the whole cell, and is left out.", "The remaining notes are on the crystal's structure and ground state.", "Its volume ends 8% smaller than in the measured structure from which it began, which is beyond the usual error."], "on_the_method": {"known_error": "This sort of defect wasn't checked systematically, but donors' levels deeper than 0.1 eV were 0.4 eV from measured ones on average, and anion vacancies' 0.6 eV; formation energies were 0.5 eV off for Schottky and Frenkel pairs, nearly all in halides, and a like calculation of neutral oxygen vacancies was 0.8 eV off."}}, "run_times": {"this_property": ["Our DFT code, r²SCAN single point, 2 runs (20 atoms): 7 s (36 k-points) and 15 s (144 k-points) on 4 vCPUs (AMD EPYC).", "Our DFT code, HSE06 single point with band energies (20 atoms, 3×3×3 k-mesh, bands at 1 k-point): 23 s on 16 vCPUs (AMD EPYC).", "Our DFT code, r²SCAN single point with band energies (20 atoms, 75 k-points, bands at 4 k-points): 7 s on 4 vCPUs (AMD EPYC).", "Our DFT code, r²SCAN DFPT Γ-point phonons, permittivity and Born charges with their ground state (20 atoms, 36 k-points, further k-points of its own for the field's response): 20 s on 16 vCPUs (AMD EPYC).", "pydefect, finite-size charge corrections, 6 runs: 2 to 3 s each on 4 vCPUs, summing to 15 s.", "Its runs, timed or not, include those on the perfect crystal, and any on an element, but not those behind its hull of competing phases."]}}